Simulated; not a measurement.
{"formula": "C21H15BrN2S", "space_group": "P-1", "property": "refractive index and optical absorption", "method": {"name": "r²SCAN+rVV10 by independent particles, moved to HSE06's gap, without excitons, local fields, phonons or spin–orbit coupling", "program": "dft", "known_error": "In our tests on three crystals of molecules or rare-gas atoms the refractive index was 6 to 9% too high, partly because their relaxed cells are denser than the measured ones."}, "notes": ["Local fields, which are strong in a molecule or a molecular ion, would lower the index most along its bonds, and can halve the birefringence.", "The onsets rest on HSE06's gap, which is too narrow in such crystals, and leave out excitons, which lower a real edge and so take back much of that error, or reverse it. In our two tests, that gap lay 0.3 and 0.4 eV above the measured edge of absorption.", "Coordinates of k are in the reciprocal axes of the conventional cell.", "The remaining notes are on the crystal's structure and ground state.", "In a crystal of molecules, the gap in r²SCAN+rVV10 was typically 35 to 45% narrower than by G₀W₀ in our tests."], "values": {"refractive_index_at_long_wavelengths": 1.93, "electronic_permittivity": 3.78, "refractive_index_at_589_nm": 2.07, "refractive_index_at_589_nm_by_polarisation": {"at 20° from a": 1.77, "at 23° from b": 1.99, "at 27° from c": 2.45}, "birefringence_at_long_wavelengths": 0.449, "birefringence_at_589_nm": 0.681, "abbe_number": 6.4, "onset_of_direct_absorption_at_1_per_μm_eV": 2.91, "onset_above_band_gap_eV": 0.05, "onset_of_direct_absorption_at_10_per_μm_eV": 2.94, "direct_absorption_at_589_nm_per_μm": 0, "efficiency_of_an_ideal_solar_cell_0.5_μm_thick_by_direct_absorption_percent": 5.1}, "structure": {"cell": {"a": 9.694, "b": 10.031, "c": 10.207, "alpha": 71.03, "beta": 73.67, "gamma": 64.75}, "sites": [["C", "2i", 0.0296, 0.1985, 0.0023], ["C", "2i", 0.0025, 0.3227, 0.6418], ["C", "2i", 0.0179, 0.1773, 0.6459], ["C", "2i", 0.0343, 0.7431, 0.7352], ["C", "2i", 0.0532, 0.3244, 0.1531], ["C", "2i", 0.0876, 0.2949, 0.0211], ["C", "2i", 0.0619, 0.8663, 0.8876], ["C", "2i", 0.0939, 0.8391, 0.7542], ["C", "2i", 0.1321, 0.3532, 0.6347], ["C", "2i", 0.1636, 0.0615, 0.6422], ["C", "2i", 0.2556, 0.8616, 0.5195], ["C", "2i", 0.2664, 0.9659, 0.3899], ["C", "2i", 0.2772, 0.2373, 0.6321], ["C", "2i", 0.2935, 0.0915, 0.6354], ["C", "2i", 0.3212, 0.7063, 0.5215], ["C", "2i", 0.3353, 0.9177, 0.2666], ["C", "2i", 0.3646, 0.4516, 0.9919], ["C", "2i", 0.3887, 0.659, 0.3978], ["C", "2i", 0.3976, 0.7632, 0.2679], ["C", "2i", 0.4246, 0.3286, 0.0957], ["C", "2i", 0.4767, 0.7077, 0.1417], ["H", "2i", 0.0534, 0.1758, 0.8999], ["H", "2i", 0.0535, 0.7237, 0.6321], ["H", "2i", 0.0824, 0.8478, 0.3476], ["H", "2i", 0.1112, 0.5879, 0.3554], ["H", "2i", 0.0964, 0.3997, 0.1702], ["H", "2i", 0.1087, 0.9386, 0.9049], ["H", "2i", 0.157, 0.3471, 0.9344], ["H", "2i", 0.1201, 0.4664, 0.6323], ["H", "2i", 0.2187, 0.0859, 0.3855], ["H", "2i", 0.2784, 0.5599, 0.0088], ["H", "2i", 0.3192, 0.6235, 0.621], ["H", "2i", 0.3403, 1.0021, 0.1684], ["H", "2i", 0.3784, 0.2596, 0.6281], ["H", "2i", 0.4065, 0.001, 0.6323], ["H", "2i", 0.4368, 0.5394, 0.3997], ["N", "2i", 0.1802, 0.9129, 0.6423], ["N", "2i", 0.4209, 0.4299, 0.8594], ["S", "2i", 0.4425, 0.8213, 0.9744], ["Br", "2i", 0.3767, 0.3123, 0.2895]], "relaxed_in": "r²SCAN+rVV10", "starting_structure": "a measured one from the Crystallography Open Database"}, "ground_state": {"method": "r²SCAN+rVV10", "program": "dft", "energy_above_hull_meV_per_atom": 246, "magnetic_order": "none"}, "notes_on_the_results": {"notes": ["Every transition is moved up by 0.64 eV, which makes the least direct gap 2.91 eV, as in HSE06. The band gap in HSE06 is 2.85 eV, and without phonons nothing is absorbed between the two.", "The transition across r²SCAN+rVV10's least direct gap, at a point near k = (0.26, 0.32, 0.11), is weak: its Kane energy 2|p|²/m is 0.36 eV, as a mean over polarisations. The first transition at that point whose mean Kane energy is 1 eV or more lies 0.21 eV higher. But absorption is strong just above that gap, so the transition across the least direct gap doesn't describe the edge.", "Some polarisation reaches 1 per μm at 2.91 eV, and at 3.58 eV all of them do, a spread of 0.68 eV. The first polarisation lies at 30° from c and the last at 54° from b, 44° apart. In between, the strongest absorption falls back to 0.00 per μm, at 3.44 eV.", "Up to 10 eV, the mean ε₂, smoothed by 0.1 eV, has peaks of 4.9 at 3.1 eV, 2.1 at 4.2 eV and 4.4 at 6.0 eV.", "The mean indices, the absorption, its onsets and the efficiency are from n and k averaged over the three principal polarisations, whose permittivities are the eigenvalues of the complex tensor. The electronic permittivity is the mean of those eigenvalues in the static limit, and so needn't be the mean index squared.", "Sunlight (AM1.5G) offers 2.7 mA/cm² above the band gap of 2.85 eV, of which a film 500 nm thick on a mirror, with no reflection at its front, absorbs 2.2 by direct transitions. With only the radiative loss of a perfect absorber with that gap, a film's efficiency would be 5.1%.", "At photon energies where a polarisation has a negative ε₁ and an ε₂ under 0.05, it reflects light and hardly absorbs it, so its k counts as zero in the absorption, the onsets and the efficiency. That holds for a uniform film, and for these smeared lines, which have no far tails. Lines with tails could absorb much of that light, and so could a film of very fine grains, unless all three ε₁ are negative. Counting that k would raise the efficiency from 5.1 to 5.6%.", "The remaining notes are on the crystal's structure and ground state.", "Its volume ends 7% smaller than in the measured structure from which it began. The calculation leaves out thermal and zero-point expansion."]}, "run_times": {"this_property": ["HSE06 single point with band energies (80 atoms, 12 k-points, bands at 7 k-points): 56 s on 32 vCPUs (Intel Xeon).", "r²SCAN+rVV10 single point with independent-particle optics (80 atoms, 3×3×3 k-mesh, 320 bands, k·p interpolation between the k-points): 77 s on 16 vCPUs (Intel Xeon).", "r²SCAN+rVV10 single point with independent-particle optics (80 atoms, 3×3×3 k-mesh, 1 k-point for the optics, 105 empty bands): 63 s on 16 vCPUs (Intel Xeon).", "Together these used 67 vCPU-minutes."]}}